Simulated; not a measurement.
{"formula": "Zr2Pt9Al", "space_group": "P4/mmm", "property": "optical response and colour of a metal", "method": {"name": "r²SCAN", "program": "dft", "known_error": "In our tests on 21 metals, its reflectance near 633 nm missed the measured one by 4 percentage points in the median, but by 19 to 28 in copper, TiN and AuAl₂, and in an earlier test by 38 in VN."}, "notes": ["The spectrum is that of independent particles, without local fields or spin–orbit coupling. The free electrons' damping isn't calculated, but taken as 0.1 eV. The transitions between bands are smeared by 0.1 eV, and their lifetimes, which would smooth peaks and dips, are left out.", "A reflectance is a flat surface's at normal incidence, and the colour is that of its mirror reflection in daylight. They and ε are means over polarisations. The film is free-standing and has that mean ε, and the sunlight is AM1.5G. The sphere is far smaller than the wavelength, and a value for a range is a mean over photon energy.", "The lowest plasmon is taken as the first energy at which ε₁ rises through zero with an ε₂ under 2, or under 5 if that zero is sharp. The strongest peak of energy loss can lie far higher. Over 8 eV ε₁ often grazes zero, so the plasmon can be many eV wide, and another zero could have counted. Its energy hasn't been tested against measurement."], "structure": {"cell": {"a": 3.988, "c": 11.889}, "sites": [["Zr", "2g", 0, 0, 0.3281], ["Pt", "1c", 0.5, 0.5, 0], ["Pt", "2e", 0, 0.5, 0.5], ["Pt", "2h", 0.5, 0.5, 0.3303], ["Pt", "4i", 0, 0.5, 0.1608], ["Al", "1a", 0, 0, 0]], "relaxed_in": "r²SCAN", "starting_structure": "a calculated one from the Alexandria database"}, "values": {"unscreened_plasma_energy_of_free_electrons_eV": 2.82, "least_unscreened_plasma_energy_over_polarisations_eV": 2.54, "polarisation_of_plasmon_and_onset": "across c", "lowest_plasmon_eV": 23.91, "interband_onset_eV": null, "reflectance_percent": {"450 nm": 60, "550 nm": 58, "633 nm": 58, "650 nm": 58}, "permittivity_at_633_nm": {"ε1": 14, "ε2": 34}, "interband_ε2": {"0.5 eV": 20, "0.75 eV": 27, "1 eV": 25, "1.25 eV": 23, "1.5 eV": 30, "2 eV": 34, "3 eV": 24, "5 eV": 9.3}, "colour_CIELAB": {"L*": 81, "a*": 0, "b*": -2, "C*": 2}, "sunlight_absorbed_by_an_opaque_piece_percent": 43, "daylight_through_a_10_nm_film_percent": 12, "width_of_hyperbolic_range_eV": 0.0, "absorption_of_a_small_sphere_in_water_um2_per_um3": {"400 to 700 nm": 8.1, "700 to 1350 nm": 2.5}, "mean_interband_ε2_from_800_to_2500_nm": 25}, "ground_state": {"method": "r²SCAN", "program": "dft", "energy_above_hull_meV_per_atom": 0, "magnetic_order": "none"}, "notes_on_the_results": {"notes": ["The free electrons' plasma energy is 2.82 eV (2.9 across c and 2.5 along c). The plasmon is given for light polarised across c, where the crystal conducts best. That polarisation's ε₁ first rises through zero at 0.44 eV, but with an ε₂ of 26 that is too damped to count as a plasmon. The lowest zero that is sharp, or has little loss, is the plasmon at 23.91 eV.", "Up to 8 eV, the mean ε₂ of the transitions between bands has local peaks of 28 at 0.8 eV and 36 at 1.7 eV. For light polarised across c, the ε₂ of the transitions between bands is already over 1 at 0.3 eV, the lowest energy that is looked at, so no onset is given. A clear window, in which it stays under 1 just above the plasmon, is looked for only where the plasmon lies under 5 eV.", "At 633 nm, depending on the polarisation, it reflects 59% across c and 57% along c, a contrast of 2 points.", "The absorption of a small sphere of it in water has no strong, clear peak between 0.5 and 5 eV, but rises to 56 μm² per μm³ by 5 eV. The sphere's plasmon needs ε₁ near −3.5 and a small ε₂.", "From 3.53 eV to 3.90 eV, ε₁ is negative for one polarisation and positive for another, and that is the widest of several such stretches. But to count as hyperbolic it has to be larger in size than ε₂ in both, and no such range is 0.05 eV wide. Within that stretch it comes nearest at 3.68 eV, where ε is −2.3 + 17i across c and 2.0 + 16i along c."]}, "run_times": {"this_property": ["r²SCAN single point with independent-particle optics (12 atoms, 324 k-points, 162-point k-mesh for the optics, 208 bands, k·p interpolation between the k-points): 2.8 min on 4 vCPUs (AMD EPYC)."]}}